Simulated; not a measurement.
{"formula": "CaHPO4·2H2O", "space_group": "Cc", "property": "Raman spectrum", "method": {"name": "harmonic modes at Γ, from force constants by displacements in r²SCAN+rVV10, and Born charges and Raman tensors by perturbation theory in r²SCAN, with Placzek's formula for a powder's areas at 532 nm and 300 K, off resonance", "program": "The DFT code, with our own scripts for the modes, their symmetries and their areas", "known_error": "In our tests on 40 insulators, half of 110 measured Raman lines were met within 1.4%, and nine in ten within 7%; the line of largest area was the one that is measured strongest in 8 of 10 crystals (whose spectra we took from memory), and no efficiency was set against a measured one."}, "notes": ["Strongest means of largest area. Widths aren't calculated, and a narrow line may stand taller.", "Only a few kinds of bond are examined in naming a mode's motion, so it may also stretch others.", "Stability away from Γ wasn't calculated.", "The remaining notes are on the crystal's structure and ground state.", "The gap in r²SCAN+rVV10 is typically 20 to 30% too narrow, by our tests."], "values": {"lines_allowed_by_symmetry": 75, "strongest_line_cm-1": 3359, "strongest_line_percent_of_area": 19, "strongest_line_efficiency_1e-9_per_cm_per_sr": 45, "total_efficiency_1e-9_per_cm_per_sr": 230, "lines": [{"frequency_cm-1": 106, "symmetry": "A″", "area_percent_of_strongest": "<1", "kinetic_energy_and_motion": "O 82%; shifts H₂O groups"}, {"frequency_cm-1": 109, "symmetry": "A′", "area_percent_of_strongest": 3, "kinetic_energy_and_motion": "O 93%; shifts H₂O groups"}, {"frequency_cm-1": 121, "symmetry": "A′", "area_percent_of_strongest": "<1", "kinetic_energy_and_motion": "O 94%; turns HPO₄ groups"}, {"frequency_cm-1": 125, "symmetry": "A″", "area_percent_of_strongest": "<1", "kinetic_energy_and_motion": "O 87%; shifts H₂O groups"}, {"frequency_cm-1": 138, "symmetry": "A′", "area_percent_of_strongest": "<1", "kinetic_energy_and_motion": "O 77%; shifts H₂O groups"}, {"frequency_cm-1": 144, "symmetry": "A″", "area_percent_of_strongest": "<1", "kinetic_energy_and_motion": "O 79%"}, {"frequency_cm-1": 150, "symmetry": "A″", "area_percent_of_strongest": 5, "kinetic_energy_and_motion": "O 68%, Ca 24%"}, {"frequency_cm-1": 156, "symmetry": "A′", "area_percent_of_strongest": 2, "kinetic_energy_and_motion": "O 55%, Ca 31%"}, {"frequency_cm-1": 163, "symmetry": "A″", "area_percent_of_strongest": "<1", "kinetic_energy_and_motion": "O 57%, Ca 24%, P 17%"}, {"frequency_cm-1": 179, "symmetry": "A′", "area_percent_of_strongest": 1, "kinetic_energy_and_motion": "O 82%"}, {"frequency_cm-1": 184, "symmetry": "A″", "area_percent_of_strongest": 4, "kinetic_energy_and_motion": "O 59%, Ca 25%"}, {"frequency_cm-1": 188, "symmetry": "A′", "area_percent_of_strongest": 3, "kinetic_energy_and_motion": "O 65%, Ca 23%"}, {"frequency_cm-1": 199, "symmetry": "A″", "area_percent_of_strongest": "<1", "kinetic_energy_and_motion": "O 77%, Ca 20%"}, {"frequency_cm-1": 204, "symmetry": "A″", "area_percent_of_strongest": "<1", "kinetic_energy_and_motion": "O 70%, Ca 21%"}, {"frequency_cm-1": 211, "symmetry": "A′", "area_percent_of_strongest": 6, "kinetic_energy_and_motion": "O 73%, Ca 16%; shifts H₂O groups"}, {"frequency_cm-1": 217, "symmetry": "A″", "area_percent_of_strongest": 2, "kinetic_energy_and_motion": "O 57%, Ca 29%"}, {"frequency_cm-1": 226, "symmetry": "A′", "area_percent_of_strongest": 4, "kinetic_energy_and_motion": "Ca 45%, O 44%"}, {"frequency_cm-1": 232, "symmetry": "A″", "area_percent_of_strongest": "<1", "kinetic_energy_and_motion": "O 70%, Ca 21%"}, {"frequency_cm-1": 241, "symmetry": "A′", "area_percent_of_strongest": 1, "kinetic_energy_and_motion": "O 68%, Ca 21%"}, {"frequency_cm-1": 245, "symmetry": "A″", "area_percent_of_strongest": "<1", "kinetic_energy_and_motion": "O 62%, Ca 23%"}, {"frequency_cm-1": 252, "symmetry": "A′", "area_percent_of_strongest": 1, "kinetic_energy_and_motion": "O 70%, Ca 24%"}, {"frequency_cm-1": 270, "symmetry": "A′", "area_percent_of_strongest": 1, "kinetic_energy_and_motion": "O 76%, Ca 18%"}, {"frequency_cm-1": 272, "symmetry": "A″", "area_percent_of_strongest": 2, "kinetic_energy_and_motion": "O 80%"}, {"frequency_cm-1": 298, "symmetry": "A′", "area_percent_of_strongest": 3, "kinetic_energy_and_motion": "O 70%, Ca 19%; shifts H₂O groups"}, {"frequency_cm-1": 312, "symmetry": "A″", "area_percent_of_strongest": "<1", "kinetic_energy_and_motion": "O 67%, Ca 23%; shifts H₂O groups"}, {"frequency_cm-1": 343, "symmetry": "A′", "area_percent_of_strongest": 5, "kinetic_energy_and_motion": "O 73%, Ca 18%"}, {"frequency_cm-1": 349, "symmetry": "A″", "area_percent_of_strongest": 1, "kinetic_energy_and_motion": "O 69%, Ca 24%; shifts H₂O groups"}, {"frequency_cm-1": 387, "symmetry": "A′", "area_percent_of_strongest": 12, "kinetic_energy_and_motion": "O 90%; bends HPO₄ groups"}, {"frequency_cm-1": 406, "symmetry": "A′", "area_percent_of_strongest": 13, "kinetic_energy_and_motion": "O 88%; bends HPO₄ groups"}, {"frequency_cm-1": 427, "symmetry": "A″", "area_percent_of_strongest": 9, "kinetic_energy_and_motion": "O 86%; bends HPO₄ groups"}, {"frequency_cm-1": 447, "symmetry": "A″", "area_percent_of_strongest": "<1", "kinetic_energy_and_motion": "O 95%; bends HPO₄ groups"}, {"frequency_cm-1": 454, "symmetry": "A′", "area_percent_of_strongest": "<1", "kinetic_energy_and_motion": "H 83%; turns H₂O groups"}, {"frequency_cm-1": 490, "symmetry": "A″", "area_percent_of_strongest": 1, "kinetic_energy_and_motion": "H 94%; turns H₂O groups"}, {"frequency_cm-1": 500, "symmetry": "A′", "area_percent_of_strongest": 1, "kinetic_energy_and_motion": "O 55%, H 25%, P 19%; bends HPO₄ groups"}, {"frequency_cm-1": 517, "symmetry": "A′", "area_percent_of_strongest": 2, "kinetic_energy_and_motion": "O 71%, P 22%; bends HPO₄ groups"}, {"frequency_cm-1": 519, "symmetry": "A″", "area_percent_of_strongest": 2, "kinetic_energy_and_motion": "O 74%, P 19%; bends HPO₄ groups"}, {"frequency_cm-1": 540, "symmetry": "A″", "area_percent_of_strongest": 3, "kinetic_energy_and_motion": "O 76%, P 16%; bends HPO₄ groups"}, {"frequency_cm-1": 551, "symmetry": "A′", "area_percent_of_strongest": 3, "kinetic_energy_and_motion": "H 52%, O 38%"}, {"frequency_cm-1": 564, "symmetry": "A″", "area_percent_of_strongest": 2, "kinetic_energy_and_motion": "H 72%, O 22%; turns H₂O groups"}, {"frequency_cm-1": 579, "symmetry": "A′", "area_percent_of_strongest": 1, "kinetic_energy_and_motion": "O 50%, H 31%, P 18%; bends HPO₄ groups"}, {"frequency_cm-1": 586, "symmetry": "A″", "area_percent_of_strongest": 2, "kinetic_energy_and_motion": "O 60%, H 21%, P 17%; bends HPO₄ groups"}, {"frequency_cm-1": 609, "symmetry": "A′", "area_percent_of_strongest": 4, "kinetic_energy_and_motion": "H 93%; turns H₂O groups"}, {"frequency_cm-1": 661, "symmetry": "A″", "area_percent_of_strongest": "<1", "kinetic_energy_and_motion": "H 93%; turns H₂O groups"}, {"frequency_cm-1": 693, "symmetry": "A″", "area_percent_of_strongest": "<1", "kinetic_energy_and_motion": "H 93%; turns H₂O groups"}, {"frequency_cm-1": 726, "symmetry": "A′", "area_percent_of_strongest": "<1", "kinetic_energy_and_motion": "H 94%; turns H₂O groups"}, {"frequency_cm-1": 806, "symmetry": "A″", "area_percent_of_strongest": "<1", "kinetic_energy_and_motion": "H 94%; turns H₂O groups"}, {"frequency_cm-1": 809, "symmetry": "A′", "area_percent_of_strongest": 5, "kinetic_energy_and_motion": "H 97%; turns H₂O groups"}, {"frequency_cm-1": 825, "symmetry": "A′", "area_percent_of_strongest": 10, "kinetic_energy_and_motion": "O 54%, H 30%, P 16%; stretches P–O"}, {"frequency_cm-1": 836, "symmetry": "A″", "area_percent_of_strongest": 4, "kinetic_energy_and_motion": "O 56%, H 26%, P 18%; stretches P–O"}, {"frequency_cm-1": 887, "symmetry": "A′", "area_percent_of_strongest": 2, "kinetic_energy_and_motion": "H 91%; turns H₂O groups"}, {"frequency_cm-1": 899, "symmetry": "A″", "area_percent_of_strongest": 4, "kinetic_energy_and_motion": "H 93%; bends HPO₄ groups"}, {"frequency_cm-1": 920, "symmetry": "A′", "area_percent_of_strongest": 2, "kinetic_energy_and_motion": "H 68%, O 19%; bends HPO₄ groups"}, {"frequency_cm-1": 925, "symmetry": "A″", "area_percent_of_strongest": "<1", "kinetic_energy_and_motion": "H 71%, O 21%"}, {"frequency_cm-1": 988, "symmetry": "A′", "area_percent_of_strongest": 50, "kinetic_energy_and_motion": "O 84%, P 15%; stretches P–O"}, {"frequency_cm-1": 1005, "symmetry": "A″", "area_percent_of_strongest": 8, "kinetic_energy_and_motion": "O 79%, P 19%; stretches P–O symmetrically"}, {"frequency_cm-1": 1062, "symmetry": "A′", "area_percent_of_strongest": 6, "kinetic_energy_and_motion": "O 58%, P 34%; stretches P–O antisymmetrically"}, {"frequency_cm-1": 1069, "symmetry": "A″", "area_percent_of_strongest": 3, "kinetic_energy_and_motion": "O 55%, P 39%; stretches P–O antisymmetrically"}, {"frequency_cm-1": 1122, "symmetry": "A″", "area_percent_of_strongest": 4, "kinetic_energy_and_motion": "O 56%, P 42%; stretches P–O antisymmetrically"}, {"frequency_cm-1": 1139, "symmetry": "A′", "area_percent_of_strongest": 1, "kinetic_energy_and_motion": "O 53%, P 42%; stretches P–O antisymmetrically"}, {"frequency_cm-1": 1232, "symmetry": "A″", "area_percent_of_strongest": 3, "kinetic_energy_and_motion": "H 86%; bends HPO₄ groups"}, {"frequency_cm-1": 1260, "symmetry": "A′", "area_percent_of_strongest": "<1", "kinetic_energy_and_motion": "H 82%; bends HPO₄ groups"}, {"frequency_cm-1": 1633, "symmetry": "A′", "area_percent_of_strongest": "<1", "kinetic_energy_and_motion": "H 93%; bends H₂O groups"}, {"frequency_cm-1": 1667, "symmetry": "A″", "area_percent_of_strongest": "<1", "kinetic_energy_and_motion": "H 94%; bends H₂O groups"}, {"frequency_cm-1": 1681, "symmetry": "A′", "area_percent_of_strongest": 1, "kinetic_energy_and_motion": "H 93%; bends H₂O groups"}, {"frequency_cm-1": 1717, "symmetry": "A″", "area_percent_of_strongest": "<1", "kinetic_energy_and_motion": "H 94%; bends H₂O groups"}, {"frequency_cm-1": 3004, "symmetry": "A′", "area_percent_of_strongest": 43, "kinetic_energy_and_motion": "H 93%; stretches O–H"}, {"frequency_cm-1": 3039, "symmetry": "A″", "area_percent_of_strongest": 15, "kinetic_energy_and_motion": "H 94%; stretches O–H"}, {"frequency_cm-1": 3284, "symmetry": "A′", "area_percent_of_strongest": 42, "kinetic_energy_and_motion": "H 93%; stretches O–H"}, {"frequency_cm-1": 3287, "symmetry": "A″", "area_percent_of_strongest": 9, "kinetic_energy_and_motion": "H 95%; stretches O–H"}, {"frequency_cm-1": 3359, "symmetry": "A′", "area_percent_of_strongest": 100, "kinetic_energy_and_motion": "H 95%; stretches O–H"}, {"frequency_cm-1": 3395, "symmetry": "A″", "area_percent_of_strongest": 2, "kinetic_energy_and_motion": "H 93%; stretches O–H antisymmetrically"}, {"frequency_cm-1": 3549, "symmetry": "A″", "area_percent_of_strongest": 12, "kinetic_energy_and_motion": "H 96%; stretches O–H symmetrically"}, {"frequency_cm-1": 3549, "symmetry": "A′", "area_percent_of_strongest": 47, "kinetic_energy_and_motion": "H 96%; stretches O–H symmetrically"}, {"frequency_cm-1": 3586, "symmetry": "A′", "area_percent_of_strongest": 33, "kinetic_energy_and_motion": "H 93%; stretches O–H antisymmetrically"}, {"frequency_cm-1": 3601, "symmetry": "A″", "area_percent_of_strongest": 2, "kinetic_energy_and_motion": "H 93%; stretches O–H antisymmetrically"}], "optical_modes_by_where_symmetry_allows_them": {"Raman and infrared": "37A′ + 38A″"}, "mean_electronic_permittivity": 2.47}, "structure": {"cell": {"a": 6.279, "b": 15.057, "c": 5.773, "beta": 119.43}, "sites": [["Ca", "4a", 0, 0.171, 0], ["H", "4a", 0.0973, 0.4341, 0.0972], ["H", "4a", 0.2435, 0.0867, 0.5341], ["H", "4a", 0.2494, 0.0079, 0.3588], ["H", "4a", 0.2663, 0.4874, 0.753], ["H", "4a", 0.2919, 0.3296, 0.8895], ["P", "4a", 0.4823, 0.1771, 0.9857], ["O", "4a", 0.0731, 0.2822, 0.3099], ["O", "4a", 0.2199, 0.3683, 0.7276], ["O", "4a", 0.2475, 0.0732, 0.3688], ["O", "4a", 0.2622, 0.4482, 0.2377], ["O", "4a", 0.2879, 0.1059, 0.8517], ["O", "4a", 0.387, 0.2472, 0.1061]], "relaxed_in": "r²SCAN+rVV10", "starting_structure": "a measured one, of the deuterated compound, from the Crystallography Open Database"}, "ground_state": {"method": "r²SCAN+rVV10", "program": "dft", "energy_above_hull_meV_per_atom": 0, "magnetic_order": "none"}, "notes_on_the_results": {"notes": ["In the vibration at 3359 cm⁻¹, with the largest move of an atom taken as 0.1 Å, the first-order changes of length include 0.00 to +0.11 Å for O–H (0.97 to 1.00 Å long, and changing most at 0.98).", "For the three strongest lines, the sites with at least 15% of the kinetic energy are: H3 (85%) in the A′ line at 3359 cm⁻¹; O6 (51%), O5 (16%), O1 (16%) and P (15%) in the A′ line at 988 cm⁻¹; H1 (52%) and H4 (43%) in the A′ line at 3549 cm⁻¹. An element's sites are numbered in the structure's order.", "Polar modes are given at their transverse frequencies, with only the Raman area that is scattered within about 15 cm⁻¹ of those. Their longitudinal and oblique waves scatter at other frequencies, up to 3637 cm⁻¹, and are left out of the lines, the total and the shares."]}, "run_times": {"this_property": ["r²SCAN+rVV10 finite-difference Γ-point phonons with their ground state (26 atoms, 40 k-points): 5.3 min on 16 vCPUs (Intel Xeon).", "r²SCAN DFPT permittivity and Born charges with their ground state (26 atoms, 40 k-points, further k-points of its own for the field's response): 14 s on 16 vCPUs (AMD EPYC).", "r²SCAN DFPT Raman tensors and χ⁽²⁾ with their ground state (26 atoms, 3×3×3 k-mesh, 4×4×4 k-mesh for the density and further k-points of its own for the field's response): 68 s on 16 vCPUs (Intel Xeon).", "Together these used 1.8 vCPU-hours."]}}